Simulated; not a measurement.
{"formula": "La2Pd3Si5", "space_group": "Ibam", "property": "electric field gradients and quadrupole couplings", "method": {"name": "r²SCAN", "program": "our DFT code", "known_error": "In our tests on 74 crystals, 83 quadrupole couplings of various elements lay typically 10% from the measured ones, and within 25% four times in five, though small ones can be far off."}, "notes": ["The gradients are for atoms at rest. Vzz is the tensor's principal value of largest size. A coupling is the size of eQVzz/h, for the isotope's tabulated quadrupole moment Q (Stone, IAEA, INDC(NDS)-0833, 2021). A site's number counts its element's sites in the structure's order."], "caution": "Some of these results are doubtful; see the notes after them.", "values": {"sites": {"La": {"Vzz_1e21_V_per_m2": -3.76, "asymmetry": 0.75, "Vzz_axis": "at 30° to its shortest bond (to Si)", "isotope": "139La", "quadrupole_coupling_size_MHz": 18.7, "highest_NQR_line_MHz": 3.77}, "Pd1": {"Vzz_1e21_V_per_m2": 3.32, "asymmetry": 0.59, "isotope": "105Pd", "quadrupole_coupling_size_MHz": 53.0, "highest_NQR_line_MHz": 15.0}, "Pd2": {"Vzz_1e21_V_per_m2": -1.61, "asymmetry": 0.81, "isotope": "105Pd", "quadrupole_coupling_size_MHz": 25.6, "highest_NQR_line_MHz": 6.99}, "Si1": {"Vzz_1e21_V_per_m2": -3.41, "asymmetry": 0.53}, "Si2": {"Vzz_1e21_V_per_m2": -3.33, "asymmetry": 0.2}, "Si3": {"Vzz_1e21_V_per_m2": -2.24, "asymmetry": 0.68}}}, "structure": {"cell": {"a": 10.054, "b": 11.923, "c": 6.04}, "sites": [["La", "8j", 0.2355, 0.3725, 0], ["Pd", "4a", 0, 0, 0.25], ["Pd", "8j", 0.1092, 0.6365, 0], ["Si", "4b", 0.5, 0, 0.25], ["Si", "8g", 0, 0.2279, 0.25], ["Si", "8j", 0.1449, 0.1159, 0]], "relaxed_in": "r²SCAN", "starting_structure": "a calculated one from the Alexandria database"}, "ground_state": {"method": "r²SCAN", "program": "our DFT code", "energy_above_hull_meV_per_atom": 0, "magnetic_order": "none"}, "notes_on_the_results": {"notes": ["The gradient at Pd1 and Pd2 is what is left of large parts that cancel. In our repeats of gradients over 0.3 × 10²¹ V/m² that passed our other checks, our DFT code's and VASP's sizes differed by over a quarter at 3 of 36 sites of Pd and 12 of 55 of Pt.", "At Pd1, Pd2, Si1, Si2 and Si3, a coarser mesh of k-points may change the gradient by up to a quarter, or by 0.04 × 10²¹ V/m² where it is small.", "Where the asymmetry is near 1, Vzz's sign and axis say little."]}, "run_times": {"this_property": ["Our DFT code, r²SCAN single point with electric field gradients, 2 runs (20 atoms): 17 s (288 k-points) and 26 s (576 k-points) on 16 vCPUs (AMD EPYC)."]}}